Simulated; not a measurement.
{"formula": "C22H18CuN2O18Yb2", "space_group": "P-1", "property": "one free layer's structure and bands, and the energy to peel it off the crystal", "method": {"name": "r²SCAN+rVV10, with HSE06 for the gap that is marked so", "program": "dft", "known_error": "Layers with moments or a Hubbard U are all but untested against measurement, and in our tests of r²SCAN+rVV10 on others its exfoliation energies lay within the wide scatter of measurements for three crystals and 35% under the one measurement for a fourth, the gaps of 11 monolayers were on average a fifth narrower than tunnelling spectra give on a substrate (which itself narrows them), and the ionisation energies of three dichalcogenides were within 0.15 eV of the usual values on a substrate, so that with the narrow gaps their affinities came out 0.4 to 0.6 eV too large, while wide-gap BN's ionisation energy was 1.5 eV too small. Those tests were all without HSE06."}, "notes": ["Here k is in the reciprocal vectors of the layer's cell.", "The f electrons may fill other orbitals in each run in HSE06 or with spin–orbit coupling, which isn't checked, so those gaps are less sure.", "The layer's other figures leave out spin–orbit coupling.", "The free layer keeps the order of spins that it has within the crystal, and no other was tried.", "With f moments and little or no gap, the free layer can settle with other f orbitals filled than the crystal has, which isn't checked directly, and which probably made an exfoliation energy about 75% too large in one test.", "The shortest contact between the crystal's layers is H–H.", "The layer was relaxed with about 14 Å of vacuum between its images, keeping its symmetry, and wasn't tested for distortions or unstable vibrations. Its cell is converged to about 0.3% by its stress, with any steps made between relaxations in fixed cells.", "The space group and the ground state are the bulk crystal's, as are the sizes of the errors in the later notes, though their warnings about the method hold for the layer too.", "The remaining notes are on the crystal's structure and ground state.", "r²SCAN binds trivalent Yb too weakly, by about 0.6 eV for each Yb atom beyond its usual error, and divalent YbCl₂ by 0.4, in our tests against measurement. It also puts Yb's filled 4f levels too high, which narrows the gap of a compound of divalent Yb or closes it. r²SCAN binds monovalent Cu in oxides too weakly against divalent Cu and the metal, by about 0.1 eV for each Cu atom in our test against measurement. So it makes Cu₂O unstable against CuO and Cu, though the real one is stable.", "Beside the open 4f shell of trivalent Ce, Eu or Yb, the gap in r²SCAN+rVV10 usually opens at the 4f levels, and was 4 to 8 times too narrow in our tests on five oxides.", "r²SCAN+rVV10 can choose the wrong magnetic order, or give one to a crystal that really has none."], "caution": "Some of these results are doubtful; see the notes after them.", "structure": {"free_layer": {"layer_group_in_its_standard_setting": "p-1", "cell": {"a": 6.562, "b": 13.412, "gamma": 98.82}, "columns": ["element", "x", "y", "height_Å", "moment_within_its_sphere_μB"], "atoms": [["N", 0.256, 0.9818, -1.143, -0.05], ["N", 0.744, 0.0182, 1.143, -0.05], ["H", 0.4104, 0.5009, -4.184, 0.0], ["H", 0.5506, 0.3989, -4.034, 0.0], ["H", 0.7811, 0.5674, -3.908, 0.0], ["H", 0.0255, 0.059, -3.84, 0.0], ["H", 0.7467, 0.9241, -3.038, 0.0], ["H", 0.3543, 0.0929, -2.515, 0.0], ["H", 0.6466, 0.599, -2.474, 0.0], ["H", 0.3136, 0.6077, -0.844, 0.0], ["H", 0.3784, 0.7227, -0.482, 0.0], ["H", 0.6216, 0.2773, 0.482, 0.0], ["H", 0.6864, 0.3923, 0.844, 0.0], ["H", 0.3534, 0.401, 2.474, 0.0], ["H", 0.6457, 0.9071, 2.515, 0.0], ["H", 0.2533, 0.0759, 3.038, 0.0], ["H", 0.9745, 0.941, 3.84, 0.0], ["H", 0.2189, 0.4326, 3.908, 0.0], ["H", 0.4494, 0.6011, 4.034, 0.0], ["H", 0.5896, 0.4991, 4.184, 0.0], ["Yb", 0.0535, 0.3674, -0.653, 0.93], ["Yb", 0.9465, 0.6326, 0.653, 0.93], ["Cu", 0.5, 0.0, 0.0, -0.66], ["C", 0.5041, 0.4627, -3.506, 0.0], ["C", 0.6912, 0.5365, -3.041, 0.0], ["C", 0.0474, 0.0138, -2.972, 0.0], ["C", 0.8935, 0.9391, -2.525, 0.0], ["C", 0.3657, 0.4233, -2.359, 0.0], ["C", 0.2295, 0.0337, -2.247, 0.0], ["C", 0.8298, 0.4828, -2.195, 0.0], ["C", 0.9221, 0.8835, -1.375, 0.0], ["C", 0.7442, 0.804, -0.952, 0.0], ["C", 0.1087, 0.9083, -0.698, 0.0], ["C", 0.8368, 0.1339, -0.633, 0.0], ["C", 0.1632, 0.8661, 0.633, 0.0], ["C", 0.8913, 0.0917, 0.698, 0.0], ["C", 0.2558, 0.196, 0.952, 0.0], ["C", 0.0779, 0.1165, 1.375, 0.0], ["C", 0.1702, 0.5172, 2.195, 0.0], ["C", 0.7705, 0.9663, 2.247, 0.0], ["C", 0.6343, 0.5767, 2.359, 0.0], ["C", 0.1065, 0.0609, 2.525, 0.0], ["C", 0.9526, 0.9862, 2.972, 0.0], ["C", 0.3088, 0.4635, 3.041, 0.0], ["C", 0.4959, 0.5373, 3.506, 0.0], ["O", 0.873, 0.3991, -2.564, 0.01], ["O", 0.2801, 0.3329, -2.33, 0.01], ["O", 0.3289, 0.4837, -1.43, 0.0], ["O", 0.6716, 0.0911, -1.171, -0.06], ["O", 0.9547, 0.204, -1.167, 0.0], ["O", 0.9029, 0.5206, -1.092, 0.0], ["O", 0.5719, 0.8317, -0.861, 0.0], ["O", 0.7777, 0.7144, -0.818, 0.0], ["O", 0.266, 0.6654, -0.41, 0.0], ["O", 0.734, 0.3346, 0.41, 0.0], ["O", 0.2223, 0.2856, 0.818, 0.0], ["O", 0.4281, 0.1683, 0.861, 0.0], ["O", 0.0971, 0.4794, 1.092, 0.0], ["O", 0.0453, 0.796, 1.167, 0.0], ["O", 0.3284, 0.9089, 1.171, -0.06], ["O", 0.6711, 0.5163, 1.43, 0.0], ["O", 0.7199, 0.6671, 2.33, 0.01], ["O", 0.127, 0.6009, 2.564, 0.01]], "relaxed_in": "r²SCAN+rVV10"}, "bulk_crystal": {"cell": {"a": 6.455, "b": 7.861, "c": 12.916, "alpha": 102.68, "beta": 91.3, "gamma": 101.46}, "sites": [["N", "2i", 0.2137, 0.8899, 0.0498], ["H", "2i", 0.0037, 0.9465, 0.3666], ["H", "2i", 0.0767, 0.6302, 0.9799], ["H", "2i", 0.1023, 0.2244, 0.2963], ["H", "2i", 0.146, 0.8279, 0.2723], ["H", "2i", 0.1523, 0.3027, 0.4207], ["H", "2i", 0.2153, 0.8893, 0.5162], ["H", "2i", 0.3793, 0.9942, 0.4295], ["H", "2i", 0.3597, 0.5101, 0.0601], ["H", "2i", 0.3326, 0.2753, 0.8348], ["Yb", "2i", 0.4302, 0.5748, 0.6497], ["Cu", "1a", 0, 0, 0], ["C", "2i", 0.0875, 0.8362, 0.3513], ["C", "2i", 0.0731, 0.3313, 0.6496], ["C", "2i", 0.209, 0.7159, 0.0312], ["C", "2i", 0.2694, 0.8722, 0.436], ["C", "2i", 0.2739, 0.9205, 0.7757], ["C", "2i", 0.3522, 0.1974, 0.1179], ["C", "2i", 0.369, 0.6521, 0.0737], ["C", "2i", 0.3726, 0.0087, 0.1114], ["C", "2i", 0.3873, 0.7226, 0.4155], ["C", "2i", 0.4591, 0.045, 0.8447], ["C", "2i", 0.4618, 0.2277, 0.8663], ["O", "2i", 0.0932, 0.926, 0.8058], ["O", "2i", 0.1301, 0.3694, 0.5619], ["O", "2i", 0.1587, 0.4308, 0.7363], ["O", "2i", 0.2028, 0.2188, 0.0598], ["O", "2i", 0.2152, 0.2882, 0.3518], ["O", "2i", 0.3125, 0.8271, 0.6877], ["O", "2i", 0.4422, 0.6686, 0.3234], ["O", "2i", 0.43, 0.6464, 0.4885], ["O", "2i", 0.481, 0.3243, 0.1752]], "relaxed_in": "r²SCAN+rVV10", "starting_structure": "a measured one from the Crystallography Open Database"}}, "values": {"exfoliation_energy_meV_per_Å2": 18.1, "exfoliation_energy_meV_per_atom": 25, "layer_band_gap_eV": 0.44, "layer_gap_is_direct": null, "layer_least_direct_gap_within_one_spin_eV": 0.45, "layer_least_direct_gap_at": "k = (0.5, −0.5)", "layer_band_gap_hse06_eV": 4.01, "layer_band_gap_with_spin_orbit_eV": 0.49, "layer_ionisation_energy_eV": 5.42, "layer_electron_affinity_eV": 4.98, "layer_magnetic_order": "ferrimagnetic", "layer_net_moment_μB_per_formula_unit": 1.0, "layer_thickness_between_outermost_nuclei_Å": 8.37, "layer_strain_when_freed_percent": {"least": -1.5, "greatest": 1.8}, "layer_spacing_in_the_crystal_Å": 7.21, "shortest_contact_between_layers_Å": 2.26}, "ground_state": {"method": "r²SCAN+rVV10", "program": "dft", "energy_above_hull_meV_per_atom": 155, "magnetic_order": "ferrimagnetic", "kind_of_order_is_decided_in_this_method": false}, "notes_on_the_results": {"notes": ["The layer's gap comes out indirect, with its valence top at k = (0.5, 0) and its conduction bottom at Γ, but by under 0.1 eV, too little for the method to settle.", "In HSE06, by the DFT code, at the same positions and without spin–orbit coupling, the layer's gap is 4.01 eV. The crystal's gap in HSE06 is 3.89 eV.", "In the DFT code's r²SCAN+rVV10, the layer's gap is 0.49 eV with spin–orbit coupling and 0.44 eV without. The gaps alone don't show whether it has inverted the bands. The edges weren't searched for, so the gap with it may be narrower. The run with the coupling was started with the spins along the layer's normal.", "The remaining notes are on the crystal's structure and ground state.", "The magnetic order is undecided, since the lowest states are too close to rank with confidence.", "The ground state's band edges weren't searched for again with spin–orbit coupling, so its gap with that may be too wide."]}, "run_times": {"this_property": ["r²SCAN+rVV10 single point, 7 runs (63 atoms, spin-polarised): from 73 s (75 k-points) to 2.0 min (15 k-points, cell with vacuum) on 16 vCPUs (AMD EPYC), summing to 10 min.", "r²SCAN+rVV10 relaxation in a fixed cell, 7 runs (63 atoms, spin-polarised): from 2.0 min (15 k-points, cell with vacuum, 7 steps) to 3.2 min (15 k-points, cell with vacuum, 11 steps) on 16 vCPUs (AMD EPYC), summing to 20 min.", "r²SCAN+rVV10 single point with band energies, 5 runs (63 atoms, spin-polarised, cell with vacuum): from 84 s (8 k-points, bands at 14 k-points) to 3.9 min (15 k-points, bands at 50 k-points) on 16 vCPUs (AMD EPYC), summing to 14 min.", "HSE06 single point with band energies, 2 runs (63 atoms, spin-polarised): 47 min (18 k-points, bands at 3 k-points) and 2.1 h (4 k-points, bands at 4 k-points, cell with vacuum) on 32 vCPUs (AMD EPYC).", "r²SCAN+rVV10+SOC single point with band energies (63 atoms, 8 k-points, bands at 14 k-points, cell with vacuum): 2.6 min on 16 vCPUs (AMD EPYC).", "Together these used 104 vCPU-hours."]}}